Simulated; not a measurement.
{"material": "amorphous SiO₂/largely crystalline HfO₂ with an oxide layer of 75% Dy and 25% La", "family": "dipole layers between amorphous silica and largely crystalline hafnia", "design": {"dopant": "La", "codopant": "Dy", "share": 75}, "added_cations_1e14_per_cm2": {"Dy": 5.44, "La": 1.81}, "method": "Learned potentials made this structure. NEP89 quenched the two films, and PET-MAD relaxed them, and then, with every mass set to 25 u, melted the middle of the stack at 5000 K, held it at 3200 K for 4.5 ps, cooled it to 1400 K in 9 ps and then to 100 K, and relaxed it. r²SCAN in our DFT code at 500 eV (PAW, Γ point, dipole correction) then relaxed it for up to 12 steps, towards 0.12 eV/Å. Atoms tagged 0 stayed where the potentials put them, and those tagged 2 moved as one body. The undoped stacks' and crystalline oxides' values were calculated beforehand in our DFT code, with the same PAW files. A threshold shift is the vacuum step of a blank, which is the same stack with a layer of HfO₂, less this stack's. The learned potential is poor for open 4f shells, so it melted Y in place of Dy, and only the DFT relaxation tells the two apart. There Dy is trivalent, with its 4f electrons held in the core, so their levels are left out of the gap.", "check_against_measurements": "This method missed its check: for six elements, differences between mean shifts were 0.32 V off, where 0.25 was allowed and predicting no change gives 0.44. That supports a large change's direction, and not its size. The other quantities are unchecked. Measured with Dy alone, in other stacks: about −0.25 V from a 1 nm cap, of which an unknown share reached the interface (Van Elshocht et al., Journal of Vacuum Science and Technology B 27, 209, 2009).", "limits": "There is no silicon channel, gate metal or fixed charge, and the layer was put at the interface by hand. The potentials have no explicit long-range electrostatics. PET-MAD's energies favour large dipoles more than r²SCAN's do, so it probably exaggerates differences between layers. The slab's free faces can set its gap. The melt's height is fixed by an assumed volume for each oxide, which the added thickness mostly repeats.", "note": "This is one small glass. Its step scatters from glass to glass by 0.6 to 1.2 V, depending on the layer, so only the mean of many is a prediction. A state's shares are as our DFT code divides it among the atoms, and another division would give other shares.", "caution": "Some of these results are doubtful; see the notes after them.", "zero_of_the_shifts": "The blank only adds HfO₂ to HfO₂, which should shift nothing, yet its vacuum step lies 0.26 ± 0.05 V from that of the stack with no layer, for an unknown cause. So the zero of these shifts is unsure by about that much, and those from the blank were mostly more negative than the measured ones.", "threshold_shift_of_all_cells_V": {"mean": -0.403, "standard_error": 0.076, "cells": 128, "mean_from_the_stack_with_no_layer": -0.138}, "r2SCAN": {"vacuum_step_hafnia_less_silica_eV": -0.628, "slab_gap_eV": 4.277, "highest_filled_state_shares": {"O": 0.95, "Si": 0.0, "Hf": 0.05, "Dy": 0.0, "La": 0.0}, "lowest_empty_state_shares": {"O": 0.57, "Si": 0.06, "Hf": 0.1, "Dy": 0.17, "La": 0.1}, "threshold_shift_V": -0.892, "largest_force_left_eV_per_angstrom": 0.105, "dopants": {"Dy": {"effective_coordination_number": 4.87, "oxygen_bond_angstrom": 2.232, "share_of_its_oxygens_on_Si": 0.61, "share_of_its_oxygens_on_Hf": 0.43}, "La": {"effective_coordination_number": 4.61, "oxygen_bond_angstrom": 2.394, "share_of_its_oxygens_on_Si": 0.4, "share_of_its_oxygens_on_Hf": 0.7}}, "Si_O_Si_bridges": 40, "oxygens_on_one_Si": 16, "O_O_bonds": 0}, "structure_from_the_learned_potentials": {"cell_angstrom": [10.5, 10.5, 30.0], "elements": "O Si O Si O O O Si O O Si Si O O Si Si O Si O Si O O O O O O Si O O Si Si O Si O O O O O O O O O Si O Si Si Si Si O O O O O O O O Si Si O O O O Si Si O O Si O O O O Si O O Hf O Hf O O O O O O O Hf Hf O Hf O O O O O O O O O O O Hf O Hf O O O Hf Hf O Hf O Hf O O O O Hf O O O O O Hf Hf Hf O Hf O Hf O O O O O Hf Hf O Hf Hf Hf O Hf O Hf O O O O O Dy Dy O O La Dy O O O Dy Dy O O La O Dy", "tags": "10011010111001110001011000111001110010000001100101111000100010110011111012112111111111122212211122222221211122212221212122211111222121122221112211111111111111111111", "positions_angstrom": [[5.72, 9.606, 13.612], [8.084, 5.656, 6.864], [2.458, 1.23, 8.06], [8.579, 3.592, 11.886], [3.869, 5.82, 10.069], [4.621, 7.228, 5.769], [2.557, 3.304, 10.114], [8.967, 0.831, 7.448], [3.362, 7.289, 13.259], [5.846, 7.43, 10.187], [3.329, 4.553, 10.864], [7.81, 8.662, 7.065], [7.625, 8.585, 8.698], [8.424, 6.879, 10.936], [2.048, 6.692, 12.46], [6.387, 8.949, 9.667], [8.011, 5.58, 8.492], [2.859, 3.557, 6.031], [8.404, 7.239, 6.537], [8.016, 8.159, 15.839], [5.014, 1.647, 7.506], [9.734, 10.098, 11.145], [6.985, 3.196, 12.075], [6.356, 9.006, 6.433], [0.539, 3.223, 8.228], [4.599, 8.04, 8.232], [5.594, 2.595, 11.435], [9.024, 4.45, 10.564], [6.731, 6.824, 12.82], [5.016, 5.669, 6.183], [3.93, 6.607, 8.658], [7.044, 9.144, 11.174], [1.248, 7.414, 9.489], [4.692, 3.997, 11.569], [9.648, 1.973, 6.499], [4.716, 5.544, 7.761], [9.437, 2.238, 11.766], [10.43, 6.488, 9.216], [6.643, 5.344, 6.099], [5.637, 10.237, 9.022], [2.336, 6.854, 8.416], [2.965, 3.714, 7.642], [6.07, 1.26, 8.653], [4.642, 1.529, 12.108], [6.943, 7.505, 11.408], [10.417, 3.417, 6.71], [4.815, 8.59, 6.703], [9.479, 0.696, 12.336], [9.85, 0.458, 8.742], [1.412, 0.846, 10.462], [8.006, 0.517, 12.992], [8.896, 4.521, 13.192], [1.847, 7.336, 10.984], [3.967, 4.629, 5.436], [7.546, 1.38, 8.006], [0.984, 8.976, 9.308], [7.145, 10.186, 14.073], [3.644, 0.997, 6.918], [3.87, 9.921, 6.488], [9.304, 4.615, 6.479], [1.897, 2.69, 13.976], [1.226, 3.705, 5.727], [9.005, 5.856, 9.754], [2.012, 3.8, 15.212], [8.76, 9.914, 6.66], [3.258, 1.998, 5.671], [0.291, 10.348, 9.905], [8.156, 8.832, 14.336], [5.953, 2.263, 9.893], [2.455, 5.103, 12.124], [0.231, 0.602, 13.324], [2.073, 2.758, 8.594], [8.509, 4.48, 17.428], [3.236, 8.966, 22.742], [7.037, 5.814, 17.005], [8.482, 10.296, 20.672], [1.484, 7.852, 23.028], [3.056, 7.591, 18.869], [6.494, 7.7, 16.205], [1.935, 2.743, 16.496], [7.046, 10.249, 18.63], [0.661, 4.676, 15.315], [8.725, 6.68, 15.612], [3.873, 8.931, 16.113], [3.223, 0.851, 20.345], [3.384, 6.365, 20.418], [5.057, 2.328, 20.952], [10.235, 10.439, 24.131], [8.483, 4.037, 24.557], [4.982, 4.036, 24.564], [8.253, 5.125, 20.49], [8.486, 1.231, 24.506], [1.486, 9.291, 24.554], [7.16, 7.374, 18.693], [8.437, 7.622, 20.902], [0.047, 4.626, 19.508], [10.234, 8.967, 22.741], [8.483, 9.289, 24.557], [4.984, 6.479, 24.507], [3.236, 5.186, 24.133], [10.231, 1.189, 22.546], [3.236, 10.436, 24.133], [1.481, 6.481, 24.5], [9.956, 2.116, 18.706], [1.48, 1.232, 24.503], [10.248, 0.918, 20.436], [10.066, 6.273, 20.463], [8.572, 2.334, 20.927], [6.734, 10.437, 24.133], [3.237, 3.717, 22.742], [8.483, 2.601, 23.031], [5.013, 7.607, 20.803], [6.73, 3.718, 22.743], [3.236, 1.19, 22.551], [4.985, 9.288, 24.56], [8.673, 3.581, 19.272], [6.729, 6.44, 22.551], [6.836, 2.489, 18.93], [6.732, 8.968, 22.741], [1.461, 2.218, 20.722], [10.234, 6.439, 22.546], [8.483, 7.852, 23.03], [6.733, 5.186, 24.135], [3.956, 9.028, 14.244], [3.093, 4.753, 19.261], [8.562, 8.864, 19.162], [1.455, 10.12, 20.839], [1.435, 8.829, 19.311], [1.487, 4.039, 24.556], [3.236, 6.44, 22.549], [4.988, 1.23, 24.509], [5.947, 5.153, 18.514], [8.486, 6.478, 24.501], [4.879, 3.632, 19.415], [6.611, 6.336, 20.4], [10.235, 3.715, 22.742], [4.984, 7.85, 23.032], [1.486, 2.601, 23.029], [10.235, 5.187, 24.13], [5.046, 5.057, 20.857], [6.722, 0.938, 20.374], [4.996, 10.376, 20.265], [4.983, 2.6, 23.033], [6.733, 1.192, 22.549], [9.642, 1.873, 15.758], [10.225, 7.553, 18.951], [2.682, 10.435, 13.911], [2.774, 10.196, 18.659], [1.58, 3.269, 18.648], [1.118, 1.028, 15.257], [3.39, 4.624, 15.1], [3.538, 2.217, 18.876], [4.859, 9.003, 18.155], [9.102, 6.735, 13.4], [6.984, 0.453, 15.469], [0.668, 6.888, 13.212], [8.726, 9.116, 16.921], [2.418, 1.38, 12.276], [9.204, 3.944, 15.379], [1.467, 7.27, 20.879], [10.281, 10.069, 18.826], [5.063, 5.244, 13.833], [6.611, 4.772, 15.404], [8.262, 0.848, 17.09]]}, "structure_after_r2SCAN": {"cell_angstrom": [10.5, 10.5, 30.0], "elements": "O Si O Si O O O Si O O Si Si O O Si Si O Si O Si O O O O O O Si O O Si Si O Si O O O O O O O O O Si O Si Si Si Si O O O O O O O O Si Si O O O O Si Si O O Si O O O O Si O O Hf O Hf O O O O O O O Hf Hf O Hf O O O O O O O O O O O Hf O Hf O O O Hf Hf O Hf O Hf O O O O Hf O O O O O Hf Hf Hf O Hf O Hf O O O O O Hf Hf O Hf Hf Hf O Hf O Hf O O O O O Dy Dy O O La Dy O O O Dy Dy O O La O Dy", "tags": "10011010111001110001011000111001110010000001100101111000100010110011111012112111111111122212211122222221211122212221212122211111222121122221112211111111111111111111", "positions_angstrom": [[5.891, 9.46, 13.685], [8.084, 5.656, 6.864], [2.458, 1.23, 8.06], [8.593, 3.489, 11.847], [3.888, 5.782, 10.057], [4.621, 7.228, 5.769], [2.583, 3.276, 10.1], [8.967, 0.831, 7.448], [3.43, 7.188, 13.211], [5.841, 7.451, 10.213], [3.332, 4.527, 10.864], [7.81, 8.662, 7.065], [7.625, 8.585, 8.698], [8.435, 6.84, 10.931], [2.08, 6.642, 12.447], [6.412, 8.958, 9.695], [8.011, 5.58, 8.492], [2.859, 3.557, 6.031], [8.404, 7.239, 6.537], [8.121, 7.72, 15.883], [5.014, 1.647, 7.506], [9.794, 10.014, 11.148], [6.983, 3.177, 12.051], [6.356, 9.006, 6.433], [0.539, 3.223, 8.228], [4.599, 8.04, 8.232], [5.604, 2.569, 11.405], [9.046, 4.41, 10.563], [6.756, 6.717, 12.799], [5.016, 5.669, 6.183], [3.93, 6.607, 8.658], [7.095, 9.126, 11.193], [1.251, 7.415, 9.498], [4.66, 3.933, 11.609], [9.648, 1.973, 6.499], [4.716, 5.544, 7.761], [9.349, 2.087, 11.692], [10.43, 6.488, 9.216], [6.643, 5.344, 6.099], [5.637, 10.237, 9.022], [2.336, 6.854, 8.416], [2.965, 3.714, 7.642], [6.07, 1.26, 8.653], [4.73, 1.42, 12.034], [6.965, 7.48, 11.424], [10.417, 3.417, 6.71], [4.815, 8.59, 6.703], [9.573, 0.598, 12.348], [9.85, 0.458, 8.742], [1.413, 0.86, 10.419], [8.218, 0.292, 13.179], [8.974, 4.309, 13.195], [1.87, 7.331, 10.985], [3.967, 4.629, 5.436], [7.546, 1.38, 8.006], [0.984, 8.976, 9.308], [7.333, 9.925, 14.217], [3.644, 0.997, 6.918], [3.87, 9.921, 6.488], [9.304, 4.615, 6.479], [2.144, 2.552, 13.981], [1.226, 3.705, 5.727], [9.015, 5.83, 9.753], [2.139, 3.646, 15.233], [8.76, 9.914, 6.66], [3.258, 1.998, 5.671], [0.301, 10.342, 9.892], [8.25, 8.495, 14.42], [5.954, 2.313, 9.849], [2.399, 5.053, 12.077], [0.405, 0.636, 13.233], [2.073, 2.758, 8.594], [8.664, 3.977, 17.455], [3.459, 8.315, 22.786], [7.207, 5.331, 17.089], [8.702, 9.696, 20.732], [1.707, 7.201, 23.072], [3.312, 7.042, 18.919], [6.603, 7.249, 16.253], [2.122, 2.548, 16.49], [7.283, 9.715, 18.682], [0.71, 4.386, 15.274], [8.834, 6.264, 15.59], [3.999, 8.725, 16.049], [3.43, 0.263, 20.388], [3.611, 5.787, 20.46], [5.261, 1.715, 20.986], [10.458, 9.788, 24.175], [8.706, 3.386, 24.601], [5.205, 3.385, 24.608], [8.461, 4.536, 20.515], [8.709, 0.58, 24.55], [1.709, 8.64, 24.599], [7.372, 6.803, 18.722], [8.648, 7.017, 20.938], [0.251, 4.045, 19.546], [10.457, 8.316, 22.786], [8.706, 8.638, 24.601], [5.207, 5.828, 24.551], [3.459, 4.535, 24.177], [10.454, 0.538, 22.59], [3.459, 9.785, 24.178], [1.704, 5.829, 24.544], [10.17, 1.543, 18.736], [1.703, 0.581, 24.547], [10.465, 0.327, 20.484], [10.279, 5.687, 20.506], [8.801, 1.74, 20.952], [6.957, 9.786, 24.177], [3.46, 3.066, 22.786], [8.706, 1.95, 23.075], [5.245, 7.002, 20.871], [6.953, 3.066, 22.787], [3.459, 0.539, 22.595], [5.208, 8.636, 24.604], [8.882, 3.016, 19.302], [6.952, 5.789, 22.595], [7.05, 1.945, 18.987], [6.955, 8.317, 22.785], [1.676, 1.612, 20.761], [10.457, 5.788, 22.591], [8.706, 7.201, 23.075], [6.956, 4.534, 24.179], [4.084, 8.882, 14.188], [3.294, 4.172, 19.338], [8.769, 8.289, 19.217], [1.666, 9.504, 20.885], [1.652, 8.238, 19.347], [1.71, 3.387, 24.601], [3.458, 5.789, 22.593], [5.211, 0.579, 24.553], [6.101, 4.602, 18.533], [8.708, 5.827, 24.545], [5.094, 3.042, 19.459], [6.819, 5.746, 20.45], [10.458, 3.064, 22.786], [5.207, 7.198, 23.076], [1.709, 1.95, 23.073], [10.458, 4.535, 24.174], [5.279, 4.447, 20.9], [6.938, 0.355, 20.411], [5.204, 9.791, 20.265], [5.206, 1.948, 23.078], [6.956, 0.54, 22.593], [9.864, 1.509, 15.805], [10.435, 6.975, 19.003], [2.836, 10.296, 13.799], [2.956, 9.643, 18.702], [1.793, 2.716, 18.696], [1.355, 0.856, 15.194], [3.456, 4.566, 15.153], [3.74, 1.642, 18.907], [5.036, 8.537, 18.118], [9.173, 6.492, 13.398], [7.222, 0.107, 15.652], [0.717, 6.836, 13.234], [8.901, 8.59, 16.983], [2.514, 1.297, 12.222], [9.294, 3.553, 15.364], [1.691, 6.662, 20.907], [10.481, 9.5, 18.863], [5.207, 5.076, 13.935], [6.739, 4.385, 15.421], [8.643, 0.321, 17.211]]}, "notes_on_the_results": {"known_limit": "Where our DFT code holds a lanthanide's 4f shell in the core, it uses pslibrary's PAW files with an added f projector. That projector was set by agreement with VASP, so a repeat in VASP isn't wholly independent. "}, "run_times": ["melt and quench of 2 cells with the learned potential PET-MAD, 64 runs (164 atoms): 2,496 to 7,906 s each on 4 vCPUs (AMD EPYC, Intel Xeon).", "r²SCAN relaxation in our DFT code, 128 runs (164 atoms): 144 to 1,318 s each on 16 vCPUs (AMD EPYC, Intel Xeon).", "HSE06 single point in our DFT code, 4 runs (164 atoms): 440 to 667 s each on 16 vCPUs (AMD EPYC)."]}